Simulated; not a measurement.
{"formula": "Sb2S3", "space_group": "Pnma", "property": "a dopant's or impurity's charge states, levels and formation energy", "of": {"defect": "Ag on Sb's site", "site": ["Sb", "4c", 0.029, 0.25, 0.1735]}, "series": ["Guests on Sb's site in Sb2S3 (Pnma)", "Ag on Sb's site in different crystals"], "results": {"r²SCAN+rVV10": {"method": {"name": "r²SCAN+rVV10 supercell at one k-point, searched from several starting structures in PBEsol, corrected for its size, and set against HSE06's band edges, with the energies of the states that are stable or nearly so from a larger supercell of 120 atoms at four k-points", "program": "VASP 6.6.1 for the supercells and the alignment of the band edges, and our DFT code for the host's permittivities, gap in HSE06 and competing phases, with our own scripts for the search, the relaxations and the size correction", "known_error": "As it's run here, against 33 measured levels of 4d and 5d metals on a site (21 in Si or Ge), this method was 0.18 eV off on average, or 14% of the gap (35% at worst), and mostly too high, where guessing mid-gap is 26% off. Any that it didn't find in the gap (5) count as at its edge. That passed our mark. The tests of the method as it's run here weren't blind: the calculation, and our rules for which values count, were refined after results on those cases had been seen, though nothing was fitted to them. Formation energies were checked only for 8 interstitial 3d metals in Si, and were 0.43 eV (16%) from measured ones on average, and mostly too low.", "formation_energies": "They are VASP's, all shifted by under 0.01 eV, which is our DFT code's difference from it on single points at a charge of −2, each with its own elements. That is because VASP's PAW files here are lighter."}, "values": {"host_band_gap_in_HSE06_eV": 1.83, "stable_charges": [2, 0, -1, -2, -4], "further_charges_may_be_stable": true, "transition_levels": [{"charges": "+2/0", "above_valence_band_eV": 0.34, "below_conduction_band_eV": 1.48}, {"charges": "0/-1", "above_valence_band_eV": 0.44, "below_conduction_band_eV": 1.39}, {"charges": "-1/-2", "above_valence_band_eV": 0.6, "below_conduction_band_eV": 1.22}, {"charges": "-2/-4", "above_valence_band_eV": 1.64, "below_conduction_band_eV": 0.19}], "formation_energy_with_fermi_level_at_valence_band_top_eV": {"+2": 0.31, "+1": 0.66, "0": 1.0, "-1": 1.43, "-2": 2.04, "-3": 4.0, "-4": 5.32}, "formation_energy_with_fermi_level_in_mid_gap_eV": 0.21, "growth_for_these_energies": {"favours_the_defect": "most", "chemical_potentials_from_elements_at_0_K_eV": {"Ag": -0.23, "Sb": -0.76}, "in_equilibrium_with": ["solid AgS₂ (structure by analogy)", "solid AgSbS₂ from the Materials Project"]}, "unpaired_electrons": {"+2": 0, "0": 0, "-1": 1, "-2": 0, "-4": 0}}, "bader_charges": {"method": "Bader's partition of r²SCAN+rVV10's density in our DFT code, on VASP's structures and spins, in units of e. They are usually much smaller than formal charges.", "by_the_cell's_charge": {"+2": {"guest": 0.57, "atom_that_it_replaces": 1.28, "nearest_neighbours": [{"element": "S", "count": 4, "mean_charge": -0.49, "in_the_perfect_crystal": -0.85}]}, "0": {"guest": 0.47, "atom_that_it_replaces": 1.28, "nearest_neighbours": [{"element": "S", "count": 5, "mean_charge": -0.76, "in_the_perfect_crystal": -0.86}]}, "−1": {"guest": 0.52, "atom_that_it_replaces": 1.28, "nearest_neighbours": [{"element": "S", "count": 4, "mean_charge": -0.8, "in_the_perfect_crystal": -0.85}]}, "−2": {"guest": 0.44, "atom_that_it_replaces": 1.28, "nearest_neighbours": [{"element": "S", "count": 4, "mean_charge": -0.87, "in_the_perfect_crystal": -0.85}]}, "−4": {"guest": 0.38, "atom_that_it_replaces": 1.28, "nearest_neighbours": [{"element": "S", "count": 3, "mean_charge": -0.88, "in_the_perfect_crystal": -0.85}]}}}, "second_code": {"method": "Our DFT code repeated the stable states in r²SCAN+rVV10 as single points on VASP's structures and spins, with its own PAW files and its own energies of the elements. It then searched each for a lower electronic state, with the spin free and the atoms held. The structures, the band edges, any change in a larger supercell and any hydrogen-like estimate are taken from the first calculation, so those aren't checked.", "levels_above_valence_band": {"(+2/0)": {"VASP_eV": 0.34, "dft_eV": 0.34, "difference_as_percent_of_the_gap": -0.1}, "(0/−1)": {"VASP_eV": 0.44, "dft_eV": 0.44, "difference_as_percent_of_the_gap": -0.1}, "(−1/−2)": {"VASP_eV": 0.6, "dft_eV": 0.6, "difference_as_percent_of_the_gap": -0.2}, "(−2/−4)": {"VASP_eV": 1.64, "dft_eV": 1.65, "difference_as_percent_of_the_gap": 0.3}}, "formation_energy_from_the_elements_in_mid_gap": {"VASP_eV": 0.74, "dft_eV": 0.74, "difference_as_percent": 0.4}, "search_by_charge": {"+2": "It found no state more than 0.05 eV lower.", "0": "It found no state more than 0.05 eV lower.", "−1": "It found no state more than 0.05 eV lower.", "−2": "It found no state more than 0.05 eV lower.", "−4": "It found no state more than 0.05 eV lower."}}, "g0w0": {"method": "Our DFT code ran G₀W₀ from r²SCAN, without spin–orbit coupling, on the host's own cell, with a k-mesh of 4×2×2, and on the defect's closed shells, with the supercell's 60 sites and one k-point. A closed shell's quasiparticle gives the level with the atoms held, and our own code corrects that for the cell's size, taking its charge as a point. VASP's energy of the relaxation that follows is added where an electron leaves, and subtracted where one arrives. A level that takes several electrons at once is the mean of its steps. These levels weren't converged in the cell's size or checked against measurements, and a d or f level can depend strongly on the functional from which G₀W₀ starts.", "host's_gap_eV": 1.91, "levels": {"(+2/0)": {"r²SCAN+rVV10's_level_as_percent_of_HSE06's_gap": 19, "G₀W₀'s_level_above_its_valence_band_eV": 0.24, "as_percent_of_its_gap": 13, "steps": [{"from_charge": 2, "to_charge": 1, "G₀W₀'s_level_with_the_atoms_held_eV": 0.62, "r²SCAN+rVV10's_relaxation_energy_eV": 0.3, "change_in_a_larger_supercell_eV": -0.02}, {"from_charge": 0, "to_charge": 1, "G₀W₀'s_level_with_the_atoms_held_eV": -0.05, "r²SCAN+rVV10's_relaxation_energy_eV": 0.16, "change_in_a_larger_supercell_eV": 0.07}]}, "(0/−1)": {"r²SCAN+rVV10's_level_as_percent_of_HSE06's_gap": 24, "G₀W₀'s_level_above_its_valence_band_eV": 0.57, "as_percent_of_its_gap": 30, "steps": [{"from_charge": 0, "to_charge": -1, "G₀W₀'s_level_with_the_atoms_held_eV": 2.1, "r²SCAN+rVV10's_relaxation_energy_eV": 1.49, "change_in_a_larger_supercell_eV": -0.03}]}, "(−1/−2)": {"r²SCAN+rVV10's_level_as_percent_of_HSE06's_gap": 33, "G₀W₀'s_level_above_its_valence_band_eV": 0.47, "as_percent_of_its_gap": 25, "steps": [{"from_charge": -2, "to_charge": -1, "G₀W₀'s_level_with_the_atoms_held_eV": 0.19, "r²SCAN+rVV10's_relaxation_energy_eV": 0.21, "change_in_a_larger_supercell_eV": 0.08}]}}}}, "HSE06": {"method": {"name": "HSE06 supercell at one k-point, with the atoms relaxed from where r²SCAN+rVV10 left them after a search in PBEsol, and also from where the other hybrid did, and corrected for its size, with r²SCAN+rVV10's changes of energy in a larger supercell of 120 atoms at four k-points", "program": "Our DFT code, after the semilocal runs in VASP 6.6.1, with our own scripts for the search, the relaxations and the size correction", "known_error": "As it's run here, against 33 measured levels of 4d and 5d metals on a site (21 in Si or Ge), this method was 0.12 eV off on average, or 10% of the gap (32% at worst), and mostly too high, where guessing mid-gap is 26% off. Any that it didn't find in the gap (6) count as at its edge. That passed our mark. The tests of the method as it's run here weren't blind: the calculation, and our rules for which values count, were refined after results on those cases had been seen, though nothing was fitted to them."}, "values": {"host_band_gap_eV": 1.84, "stable_charges": [2, 1, 0, -2, -4], "further_charges_may_be_stable": true, "transition_levels": [{"charges": "+2/+1", "above_valence_band_eV": 0.18, "below_conduction_band_eV": 1.65}, {"charges": "+1/0", "above_valence_band_eV": 0.27, "below_conduction_band_eV": 1.56}, {"charges": "0/-2", "above_valence_band_eV": 0.54, "below_conduction_band_eV": 1.29}, {"charges": "-2/-4", "above_valence_band_eV": 1.68, "below_conduction_band_eV": 0.16}]}}, "DD-RSH-CAM": {"method": {"name": "DD-RSH-CAM supercell at one k-point, with the atoms relaxed from where r²SCAN+rVV10 left them after a search in PBEsol, and also from where the other hybrid did, and corrected for its size, with r²SCAN+rVV10's changes of energy in a larger supercell of 120 atoms at four k-points", "program": "Our DFT code, after the semilocal runs in VASP 6.6.1, with our own scripts for the search, the relaxations and the size correction", "known_error": "As it's run here, against 31 measured levels of 4d and 5d metals on a site (21 in Si or Ge), this method was 0.17 eV off on average, or 13% of the gap (32% at worst), and mostly too high, where guessing mid-gap is 25% off. Any that it didn't find in the gap (6) count as at its edge. That passed our mark. It gave no value for 2 more. The tests of the method as it's run here weren't blind: the calculation, and our rules for which values count, were refined after results on those cases had been seen, though nothing was fitted to them."}, "values": {"host_band_gap_eV": 1.81, "stable_charges": [2, 1, 0, -2, -4], "further_charges_may_be_stable": true, "transition_levels": [{"charges": "+2/+1", "above_valence_band_eV": 0.12, "below_conduction_band_eV": 1.69}, {"charges": "+1/0", "above_valence_band_eV": 0.19, "below_conduction_band_eV": 1.62}, {"charges": "0/-2", "above_valence_band_eV": 0.55}, {"charges": "-2/-4", "above_valence_band_eV": 1.66, "below_conduction_band_eV": 0.15}]}}}, "formation_energy_from_the_elements_in_mid_gap": {"about": "The guest comes from its element at 0 K, and any atom that it replaces returns to its own, so no compound limits their chemical potentials. The Fermi level is in the middle of HSE06's gap, and each method has its own lowest charge there. The elements have r²SCAN's structures and magnetic orders in each method, but for weak moments and moves worth under 0.05 eV, and any change that r²SCAN found in a larger supercell is added in each. Unless it's noted otherwise, the r²SCAN and rev-vdW-DF2 values are VASP's, shifted by our DFT code's difference from it on single points in r²SCAN. The HSE06 value comes from the same code and supercells as its levels, with no dispersion forces. The rev-vdW-DF2 value comes from single points in VASP on r²SCAN's structures and spins, at each charge within 0.5 eV of the lowest in r²SCAN. HSE06's and rev-vdW-DF2's formation energies haven't been checked against measurements.", "r²SCAN+rVV10": {"program": "VASP, shifted towards our DFT code", "charge": -2, "energy_eV": 0.74}, "HSE06": {"program": "our DFT code", "charge": -2, "energy_eV": 0.53, "by_charge_with_fermi_level_at_valence_band_top_eV": {"+2": 0.82, "+1": 1.01, "0": 1.28, "−2": 2.37, "−4": 5.72}}, "rev-vdW-DF2": {"program": "VASP, shifted towards our DFT code", "charge": -2, "energy_eV": 0.82}, "agreement": {"on_the_sign": "they agree", "spread_eV": 0.29, "spread_as_percent_of_the_mean_size": 42}}, "explaining_quantities": {"about": "These are for the first supercell, and the charges that came out stable, except those whose energy is only an estimate. Each functional relaxes from the last one's structure, and stops once it's predicted to gain under 8 meV more (16 in r²SCAN, after its first step), so distances may be a few hundredths of an Å off its own minimum, or still the last one's. One k-point can split bonds that should be equal, by as much as 6% for a soft centre in a narrow gap, and so a splitting of that size doesn't show a real distortion. A guest's move off its site may be false too. Orbitals are Kohn–Sham ones at the supercell's one k-point, which misses the band edges, and count from that functional's own valence-band top with no correction for the cell's charge, so they aren't transition levels. The nearest atoms needn't all be bonded.", "host_band_edges_on_r²SCAN+rVV10's_structure_with_the_mean_potentials_aligned": {"r²SCAN+rVV10": {"valence_band_top_eV": 0.0, "conduction_band_bottom_eV": 1.45}, "HSE06": {"valence_band_top_eV": -0.23, "conduction_band_bottom_eV": 1.6}}, "host_static_permittivity_in_r²SCAN_principal_values": [11.1, 76.5, 126.2], "r²SCAN+rVV10": {"moments_and_shares": "within VASP's atomic spheres", "nearest_atoms_of_the_replaced_atom_Å": {"S": [2.53, 2.54, 2.55, 3.11, 3.13, 3.16]}, "by_charge": {"+2": {"nearest_atoms_Å": {"S": [2.41, 2.42, 2.43, 2.48, 3.81], "Sb": [3.67]}, "guest_off_its_site_Å": 0.89, "largest_move_of_a_host_atom_Å": 1.43, "the_cell's_moment_μB": 0, "highest_filled_orbital": {"eV": -0.1, "percent_on_the_guest": 1}, "lowest_empty_orbital": {"eV": 0.27, "percent_on_the_guest": 22}}, "0": {"nearest_atoms_Å": {"S": [2.6, 2.6, 2.62, 2.75, 3.04, 3.46]}, "guest_off_its_site_Å": 0.94, "largest_move_of_a_host_atom_Å": 1.17, "the_cell's_moment_μB": 0, "highest_filled_orbital": {"eV": 0.01, "percent_on_the_guest": 18}, "lowest_empty_orbital": {"eV": 1.61, "percent_on_the_guest": 1}}, "-1": {"nearest_atoms_Å": {"S": [2.48, 2.49, 2.51, 2.6, 3.8], "Sb": [3.74]}, "guest_off_its_site_Å": 0.76, "largest_move_of_a_host_atom_Å": 0.4, "the_cell's_moment_μB": 1, "moment_on_the_guest_μB": 0.18, "highest_filled_orbital": {"eV": 0.12, "percent_on_the_guest": 20}, "lowest_empty_orbital": {"eV": 0.41, "percent_on_the_guest": 27}}, "-2": {"nearest_atoms_Å": {"S": [2.55, 2.57, 2.58, 2.7, 3.75, 3.76]}, "guest_off_its_site_Å": 0.64, "largest_move_of_a_host_atom_Å": 0.42, "the_cell's_moment_μB": 0, "highest_filled_orbital": {"eV": 0.29, "percent_on_the_guest": 29}, "lowest_empty_orbital": {"eV": 1.81, "percent_on_the_guest": 0}}, "-4": {"nearest_atoms_Å": {"S": [2.44, 2.45, 2.49, 3.41], "Sb": [3.19, 4.01]}, "guest_off_its_site_Å": 1.3, "largest_move_of_a_host_atom_Å": 1.03, "the_cell's_moment_μB": 0, "highest_filled_orbital": {"eV": 0.35, "percent_on_the_guest": 0}, "lowest_empty_orbital": {"eV": 1.8, "percent_on_the_guest": 2}}}}, "HSE06": {"moments_and_shares": "Hirshfeld's and Voronoi's, in our DFT code", "nearest_atoms_of_the_replaced_atom_Å": {"S": [2.51, 2.53, 2.53, 3.12]}, "by_charge": {"+2": {"nearest_atoms_Å": {"S": [2.39, 2.4, 2.43, 2.47]}, "guest_off_its_site_Å": 0.97, "largest_move_of_a_host_atom_Å": 1.48, "the_cell's_moment_μB": 0, "highest_filled_orbital": {"eV": -0.14, "percent_on_the_guest": 0}, "lowest_empty_orbital": {"eV": 0.57, "percent_on_the_guest": 16}}, "+1": {"nearest_atoms_Å": {"S": [2.48, 2.51, 2.52, 2.59]}, "guest_off_its_site_Å": 0.76, "largest_move_of_a_host_atom_Å": 1.27, "the_cell's_moment_μB": 1, "moment_on_the_guest_μB": 0.16, "highest_filled_orbital": {"eV": -0.09, "percent_on_the_guest": 6}, "lowest_empty_orbital": {"eV": 0.88, "percent_on_the_guest": 16}}, "0": {"nearest_atoms_Å": {"S": [2.61, 2.62, 2.65, 2.77, 3.05]}, "guest_off_its_site_Å": 0.93, "largest_move_of_a_host_atom_Å": 1.11, "the_cell's_moment_μB": 0, "highest_filled_orbital": {"eV": -0.11, "percent_on_the_guest": 6}, "lowest_empty_orbital": {"eV": 2.13, "percent_on_the_guest": 1}}, "-2": {"nearest_atoms_Å": {"S": [2.57, 2.58, 2.58, 2.77]}, "guest_off_its_site_Å": 0.63, "largest_move_of_a_host_atom_Å": 0.43, "the_cell's_moment_μB": 0, "highest_filled_orbital": {"eV": 0.12, "percent_on_the_guest": 12}, "lowest_empty_orbital": {"eV": 2.23, "percent_on_the_guest": 0}}, "-4": {"nearest_atoms_Å": {"S": [2.46, 2.47, 2.5], "Sb": [3.33]}, "guest_off_its_site_Å": 1.15, "largest_move_of_a_host_atom_Å": 1.07, "the_cell's_moment_μB": 0, "highest_filled_orbital": {"eV": 0.32, "percent_on_the_guest": 0}, "lowest_empty_orbital": {"eV": 2.25, "percent_on_the_guest": 1}}}}, "DD-RSH-CAM": {"moments_and_shares": "Hirshfeld's and Voronoi's, in our DFT code", "nearest_atoms_of_the_replaced_atom_Å": {"S": [2.51, 2.53, 2.53, 3.12]}, "by_charge": {"+2": {"nearest_atoms_Å": {"S": [2.42, 2.43, 2.46, 2.51]}, "guest_off_its_site_Å": 0.93, "largest_move_of_a_host_atom_Å": 1.48, "the_cell's_moment_μB": 0, "highest_filled_orbital": {"eV": -0.16, "percent_on_the_guest": 1}, "lowest_empty_orbital": {"eV": 0.56, "percent_on_the_guest": 13}}, "+1": {"nearest_atoms_Å": {"S": [2.51, 2.54, 2.56, 2.63]}, "guest_off_its_site_Å": 0.72, "largest_move_of_a_host_atom_Å": 1.28, "the_cell's_moment_μB": 1, "moment_on_the_guest_μB": 0.12, "highest_filled_orbital": {"eV": -0.13, "percent_on_the_guest": 3}, "lowest_empty_orbital": {"eV": 0.82, "percent_on_the_guest": 13}}, "0": {"nearest_atoms_Å": {"S": [2.64, 2.65, 2.67, 2.83, 2.98]}, "guest_off_its_site_Å": 0.93, "largest_move_of_a_host_atom_Å": 1.07, "the_cell's_moment_μB": 0, "highest_filled_orbital": {"eV": -0.15, "percent_on_the_guest": 3}, "lowest_empty_orbital": {"eV": 2.1, "percent_on_the_guest": 1}}, "-2": {"nearest_atoms_Å": {"S": [2.6, 2.61, 2.61, 2.79]}, "guest_off_its_site_Å": 0.58, "largest_move_of_a_host_atom_Å": 0.43, "the_cell's_moment_μB": 0, "highest_filled_orbital": {"eV": 0.02, "percent_on_the_guest": 7}, "lowest_empty_orbital": {"eV": 2.21, "percent_on_the_guest": 0}}, "-4": {"nearest_atoms_Å": {"S": [2.6, 2.6, 2.68, 2.84]}, "guest_off_its_site_Å": 0.46, "largest_move_of_a_host_atom_Å": 1.06, "the_cell's_moment_μB": 0, "highest_filled_orbital": {"eV": 0.23, "percent_on_the_guest": 0}, "lowest_empty_orbital": {"eV": 2.25, "percent_on_the_guest": 1}}}}}, "structure": {"host": {"relaxed_in": "r²SCAN+rVV10", "relaxed_by": "our DFT code", "cell": {"a": 11.467, "b": 3.841, "c": 11.223}, "sites": [["Sb", "4c", 0.029, 0.25, 0.1735], ["Sb", "4c", 0.3524, 0.25, 0.9652], ["S", "4c", 0.0497, 0.25, 0.6223], ["S", "4c", 0.2047, 0.25, 0.3092], ["S", "4c", 0.3759, 0.25, 0.561]], "starting_structure": "a calculated one from the Materials Project"}, "defect_in_r²SCAN+rVV10": {"supercell_vectors_Å": [[0.0, 0.0, -11.223], [0.0, -11.467, 0.0], [-11.522, 0.0, 0.0]], "the_16_nearest_atoms_from_the_guest_by_charge_Å": {"+2": [["S", -0.94, 1.84, -1.25], ["S", -0.01, -1.74, 1.68], ["S", 2.13, 1.07, 0.46], ["S", -2.22, 1.09, 0.15], ["Sb", 1.94, -0.75, 3.03], ["S", 1.75, -1.08, -3.21], ["Sb", -1.96, -0.76, 3.19], ["Sb", 3.72, -0.21, -0.88], ["S", -1.93, -1.11, -3.16], ["S", -0.11, -3.79, -1.08], ["Sb", -0.1, 3.68, 1.49], ["Sb", -4.05, -0.35, -1.14], ["S", -3.88, -1.76, 1.65], ["S", 3.81, -1.9, 1.7], ["S", 1.83, 2.97, 3.21], ["S", -2.04, 2.94, 3.2]], "0": [["S", 1.2, -0.21, -2.29], ["S", -1.76, 1.91, 0.1], ["S", -0.49, -0.99, 2.38], ["S", 1.67, 1.83, 1.19], ["S", -0.56, -2.96, -0.41], ["S", -1.02, 2.92, -1.56], ["Sb", 3.45, 0.71, -0.03], ["S", -2.52, -0.12, -2.63], ["Sb", 1.42, 0.17, 3.49], ["Sb", 1.33, 1.99, -3.29], ["Sb", 1.37, -3.65, 1.36], ["S", 3.32, -1.07, 2.36], ["Sb", -4.19, 0.79, -0.51], ["S", 3.29, -3.01, -0.41], ["Sb", -0.5, -1.29, -4.27], ["Sb", -2.45, 0.07, 3.82]], "-1": [["S", 2.23, 0.73, 0.81], ["S", -2.22, 0.77, 0.81], ["S", 0.0, 1.45, -2.05], ["S", -0.01, -1.89, 1.79], ["Sb", 0.04, 3.31, 1.72], ["S", -1.9, -1.44, -2.96], ["S", 1.91, -1.44, -2.97], ["Sb", -3.83, -0.45, -0.54], ["Sb", 3.86, -0.46, -0.55], ["Sb", 1.97, -1.02, 3.25], ["Sb", -1.98, -1.03, 3.25], ["S", 0.02, -4.15, -0.84], ["Sb", 1.86, 0.87, -3.77], ["Sb", -1.86, 0.87, -3.78], ["S", 3.84, 1.53, -2.16], ["S", -3.84, 1.53, -2.18]], "-2": [["S", 0.01, 1.49, -2.07], ["S", -2.21, 0.87, 0.96], ["S", 2.24, 0.84, 0.96], ["S", 0.0, -1.96, 1.85], ["S", -1.92, -1.36, -2.91], ["S", 1.94, -1.37, -2.92], ["Sb", 0.03, 3.36, 1.83], ["Sb", -3.8, -0.33, -0.41], ["Sb", 3.84, -0.35, -0.41], ["Sb", 1.94, -1.0, 3.27], ["Sb", -1.94, -1.02, 3.28], ["S", 0.01, -4.12, -0.72], ["Sb", -1.83, 0.95, -3.75], ["Sb", 1.87, 0.95, -3.74], ["S", -3.83, 1.62, -2.09], ["S", 3.84, 1.61, -2.08]], "-4": [["S", 2.23, -0.02, 0.99], ["S", -2.26, 0.02, 0.94], ["S", -0.06, 0.95, -2.3], ["Sb", -0.04, 2.63, 1.82], ["S", -0.05, -2.77, 1.98], ["Sb", 3.8, -1.19, -0.47], ["Sb", -3.82, -1.14, -0.53], ["S", 1.85, -2.08, -2.92], ["S", -1.91, -2.08, -2.93], ["S", 1.85, 3.66, 0.16], ["S", -1.95, 3.62, 0.13], ["Sb", 1.88, -1.78, 3.26], ["Sb", -2.0, -1.77, 3.25], ["Sb", 1.89, 0.22, -3.84], ["S", 3.75, 0.81, -2.09], ["Sb", -1.95, 0.18, -3.94]]}}}, "notes": {"on all the methods": ["Charges from +2 to −4 were calculated, in a supercell of 60 atoms whose images lie 11.2 Å apart. There, at one mean-value k-point, away from Γ, VASP relaxed 157 defect structures with PBEsol, and then, with r²SCAN+rVV10, the best at each charge that the defect held. A relaxation stops, often at its first step in the second functional, once it is predicted to gain under 4 meV more in the first or 8 meV in the second (16 after its first step), and that gain is counted. One that runs out of steps may have up to 50 meV left. The size correction (after Kumagai and Oba) uses a static permittivity of 11 to 126 by axis. Of the structures in PBEsol, 68 began from random distortions on the reported site, at charges of +2, +1, 0, −1, −2, −3 and −4, and 30 of these came to no usable end. Where PBEsol left other forms near the best there, the lowest few were relaxed in r²SCAN+rVV10 too. Last, 13 in PBEsol began from the best structure of a nearby charge. That stage, with its finds carried to nearby charges, lowered the first supercell's own state by 0.25 eV at +2 and 0.06 eV at −2. Since the first supercell's size can decide between close structures, five more of them, at charges of +2, −1 and −4, were relaxed in r²SCAN+rVV10 in a larger one too. So was one that came of relaxing a winner's structure at a nearby charge in the first supercell, at a charge of 0. For the charge +2 such a structure lies 0.11 eV (6% of HSE06's gap) below the earlier choice there, and 0.25 eV above it in the first supercell. It takes that one's place in both cells. A structure that was replaced didn't go on to the hybrids, in which it could be the lower. Each of two sites of Sb had its own search through the charges. The numbers here are for the site Sb1, on which the defect costs least in r²SCAN+rVV10, to within 0.05 eV, at a charge of 0.", "The levels on the other site are only for information, and are from r²SCAN+rVV10's energies in the first supercell, counted from HSE06's valence-band top. On Sb2 it costs 0.17 eV more in mid-gap, and has (+2/0) at 0.37 eV; (0/−2) at 0.52 eV; (−2/−4) unsettled at 1.38 eV. So a lower state on another site may have been missed.", "Only the nearest neighbours are listed, so longer bonds may be left out.", "An element's sites are numbered in the order in which the structure lists them.", "Every value leaves out spin–orbit coupling, which in r²SCAN+rVV10 narrows the host's gap by 0.06 eV (4%).", "The host was relaxed with its symmetry kept. On a coarser k-mesh that both codes took, VASP's gap with the supercell's PAW files differs from our DFT code's in HSE06 by −0.042 eV (−2.3%), and in DD-RSH-CAM by −0.082 eV (−4.5%). The conduction-band bottom is set by our DFT code's gap, so depths below it from VASP's cells would change by as much against VASP's own.", "DD-RSH-CAM's share of exact exchange comes from the electronic permittivity in r²SCAN, and wasn't made self-consistent. Fitted to the screening in the random-phase approximation on r²SCAN's bands, its inverse range is 1.24 Å⁻¹.", "The search can still miss a lower structure. In 91 settled defects of a random sample, twelve further random starting structures at each charge that they held lowered the least energy at some Fermi level by over 0.1 eV in 11, in r²SCAN's first supercell. The median of those falls was 0.4 eV (17% of the gap), and the largest 1.9 eV. Counting unstable charges too, 27 of 424 states fell by over 0.1 eV. This record's values include no such further random structures.", "At a charge of +2 and −2, the stage with random starts replaced the search's earlier state, for a gain of under 0.5 eV. That earlier state may not have gone on to any larger supercell or hybrid, where it could be the lower. ", "To scale any error here, 0.1 eV is 5.5% of this crystal's gap in HSE06. The tests and other runs of ours that the methods' notes cite mostly used earlier builds of the programs."], "on r²SCAN+rVV10": ["Aligned by the mean electrostatic potential, HSE06's valence-band top lies 0.23 eV below r²SCAN+rVV10's, and its conduction-band bottom 0.15 eV above r²SCAN+rVV10's, whose gap is 1.45 eV with the supercell's settings. Unless it is said below, a deep level stays put while those edges move, so its depth changes by that edge's shift.", "With r²SCAN+rVV10, VASP also relaxed the states that are stable or nearly so in a larger supercell, of 120 atoms whose images lie 16.0 Å apart, and corrected them likewise. That changed their energies by −0.11 eV at +2, −0.13 eV at +1, −0.06 eV at 0, −0.09 eV at −1, −0.02 eV at −2, +0.21 eV at −3 and +0.55 eV at −4. In that cell they and the perfect crystal were last relaxed with four k-points in place of one, which by itself changed their energies by up to 0.02 eV. The results include those changes, while the structures and the relaxation that follows a capture are the first cell's. Any other charge takes the change of the nearest one that was repeated, or of that one's earlier structure where the larger cell chose another. Counting from the valence-band top, and with the structures that the larger cell chose, the first cell alone gave (+2/0) at 0.32 eV; (0/−1) at 0.47 eV; (−1/−2) at 0.53 eV; (−2/−4) at 1.36 eV. A still larger cell might move (−2/−4) by up to as much again, either way.", "The level (+2/0) takes more than one electron at once, but there the charge +1 lies 0.00 eV higher, so near that a negative U isn't shown. The level (−2/−4) takes more than one electron at once (negative U), and there the charge −3 lies 0.33 eV higher.", "At a charge of −2, it has 4 S at 2.55 to 2.70 Å, where Sb had 3 S at 2.54 Å, and lies 0.6 Å off the site. At a charge of −1, with one unpaired electron and 71% of the atoms' spin on one Ag and four S, it has 4 S at 2.48 to 2.60 Å, where Sb had 3 S at 2.54 Å, and lies 0.8 Å off the site. At a charge of 0, it has 5 S at 2.60 to 3.04 Å, where Sb had 3 S at 2.54 Å (of which 1 S is now 3.46 Å away), and lies 0.9 Å off the site, and one S atom has moved 1.2 Å towards the defect's site, and two S have formed a bond of 2.08 Å. At a charge of −4, it has 3 S at 2.44 to 2.49 Å, where Sb had 3 S at 2.54 Å, and lies 1.3 Å off the site, and 2 Sb atoms have moved 0.8 to 1.0 Å off their sites. At a charge of +2, it has 4 S at 2.41 to 2.48 Å, where Sb had 3 S at 2.54 Å, and lies 0.9 Å off the site, and one S atom has moved 1.4 Å off its site, and two S have formed a bond of 2.04 Å.", "The atoms then move, by 3.5 amu^½ Å in mass-weighted distance, and give 0.34 eV to phonons. Of that relaxation, 0.15 eV is the correction for the cell's size, mostly for the ions' polarisation beyond it. The motion and its forces are only those within the cell. By the forces that set off that motion, the phonons' mean energy is 23 meV. Any error in HSE06's gap passes into these energies. This isn't the light of a transition within Ag's own d or f shells, which wasn't calculated. In our tests of an earlier version of this method in GaN, emission peaks were 0.15 to 0.9 eV too low, or 4 to 26% of its gap. In r²SCAN+rVV10 a larger supercell with four k-points makes the relaxation energy 29% lower. If the defect's level is nearly degenerate, those four can hide a real Jahn–Teller distortion, and that cell's value may itself be too low. Neither cell's value is known to be right. This capture's own is the first cell's, so it and the distance, Huang–Rhys factor, barrier and emission that go with it can't be trusted. The zero-phonon line doesn't depend on it.", "Where Ag has a partly filled d or f shell, its levels are less sure, since r²SCAN misplaces such a shell. That near the conduction-band bottom, and at so high a charge, (−2/−4) may not lie in the gap at all, given the error of the correction for the cell's size. The search stops at a charge of +2, though the defect may have more electrons to lose. So a level may be missing, and the formation energy too high where the Fermi level is low.", "With the Fermi level less than 0.81 eV below the conduction-band bottom its energy is below zero, so it would form until it had pushed the Fermi level back.", "The charge −1 is stable by only 0.08 eV, which is within this method's error, so it may not be stable at all.", "The chemical potentials rest on energies at 0 K in r²SCAN+rVV10, by our DFT code, of the elements, the host and any competing phases, each relaxed within its symmetry and searched for lower magnetic states in small cells. Those phases were picked from lists of known and predicted crystals by earlier calculations and learned potentials' estimates, so one may have been missed. Unmeasured cells that seem to be only the host with a little of the guest weren't counted.", "The potentials depend on a compound of which our lists have no measured structure. If it isn't really so stable, the defect would usually cost less."], "on HSE06": ["Our DFT code then relaxed the perfect cell and nine of the defect's structures in HSE06, on the same lattice but without dispersion forces. The perfect cell's atoms moved by up to 0.03 Å, which gained 0.14 eV, and the defect's structures were given the same moves beforehand. The valence-band top and the gap of 1.84 eV are HSE06's by our DFT code for the crystal's own cell, whose atoms were relaxed likewise, but on a k-mesh and with its symmetry kept. That widened the gap by 0.01 eV.", "At each structure's end our DFT code searched for a lower electronic state, with the net spin free. The atoms were held in that search, so it can miss a state that is lower only once they have moved. For the states that count it found none more than 0.03 eV lower.", "At a charge of −3 the defect was also relaxed from the structure and spin that it has in DD-RSH-CAM, which gave no clearly lower state that it holds tightly. At a charge of −4 the defect was also relaxed from the structure and spin that it has in DD-RSH-CAM, which gave no clearly lower state that it holds tightly.", "With r²SCAN+rVV10, VASP also relaxed the states that are stable or nearly so in a larger supercell, of 120 atoms whose images lie 16.0 Å apart, and corrected them likewise. That changed their energies by −0.11 eV at +2, −0.13 eV at +1, −0.06 eV at 0, −0.09 eV at −1, −0.02 eV at −2, +0.21 eV at −3 and +0.55 eV at −4. In that cell they and the perfect crystal were last relaxed with four k-points in place of one, which by itself changed their energies by up to 0.02 eV. HSE06 wasn't run in that cell, and its energies at those charges are given the same changes. A still larger cell might move a level by up to as much again, either way. Any other charge takes the change of the nearest one that was repeated, or of that one's earlier structure where the larger cell chose another.", "As the Fermi level rises through the gap, the defect's charge goes from +2 to +1, then 0, then −2, then −4. (+2/+1) lies 0.18 eV above the valence-band top and 1.65 eV below the conduction-band bottom. (+1/0) lies 0.27 eV above the valence-band top and 1.56 eV below the conduction-band bottom. (0/−2) lies 0.54 eV above the valence-band top and 1.29 eV below the conduction-band bottom. It takes more than one electron at once (negative U), and there the charge −1 lies 0.13 eV higher. (−2/−4) lies 1.68 eV above the valence-band top and 0.16 eV below the conduction-band bottom. It takes more than one electron at once (negative U), and there the charge −3 lies 0.32 eV higher.", "Counting from the valence-band top, the study from r²SCAN+rVV10's energies, in HSE06's gap of 1.83 eV on r²SCAN's structure, has (+2/0) at 0.34 eV; (0/−1) at 0.44 eV; (−1/−2) at 0.60 eV; (−2/−4) at 1.64 eV.", "At a charge of −2, it has 4 S at 2.57 to 2.77 Å, where Sb had 3 S at 2.50 to 2.53 Å, and lies 0.6 Å off the site. At a charge of 0, it has 5 S at 2.61 to 3.05 Å, where Sb had 3 S at 2.50 to 2.53 Å (of which 1 S is now 3.44 Å away), and lies 0.9 Å off the site, and one S atom has moved 1.1 Å towards the defect's site, and two S have formed a bond of 2.07 Å. At a charge of −4, it has 3 S at 2.46 to 2.50 Å, where Sb had 3 S at 2.50 to 2.53 Å, and lies 1.1 Å off the site, and 2 Sb atoms have moved 0.8 to 1.1 Å off their sites. At a charge of +1, with one unpaired electron and 68% of the atoms' spin on two S and one Ag, it has 4 S at 2.48 to 2.59 Å, where Sb had 3 S at 2.50 to 2.53 Å, and lies 0.8 Å off the site, and one S atom has moved 1.3 Å off its site, and two S have formed a bond of 2.03 Å. At a charge of +2, it has 4 S at 2.39 to 2.47 Å, where Sb had 3 S at 2.50 to 2.53 Å, and lies 1.0 Å off the site, and one S atom has moved 1.5 Å off its site, and two S have formed a bond of 2.01 Å.", "The defect's own relaxation in HSE06 gained 0.04 eV at +2, 0.04 eV at +1, 0.06 eV at 0, 0.02 eV at −1, 0.03 eV at −2, 0.04 eV at −3 and 0.07 eV at −4.", "The following capture's numbers are only for information, and aren't settled, since one of its two states isn't counted as stable. At a charge of 0 the defect can capture an electron from the conduction-band bottom, which frees 1.17 eV. Of that relaxation, 0.12 eV is the correction for the cell's size, mostly for the ions' polarisation beyond it. The motion and its forces are only those within the cell. Any error in HSE06's gap passes into these energies. So this capture's relaxation probably includes a step from one well to another, which one pair of parabolas doesn't describe, and no phonon energy, Huang–Rhys factor, barrier or width is given. This capture is at the level (0/−1), 0.67 eV above the valence-band top and 1.17 eV below the conduction-band bottom. That isn't among the levels above, since the state at a charge of −1 misses being stable by 0.13 eV where it comes nearest. In that state, with one unpaired electron and 70% of the atoms' spin on one Ag and four S, it has 4 S at 2.48 to 2.62 Å, where Sb had 3 S at 2.50 to 2.53 Å, and lies 0.7 Å off the site.", "Where Ag has a partly filled d or f shell, its levels are less sure, since its starting structures and spins come from semilocal functionals, and a hybrid too can misplace such a shell. That near the valence-band top, and at so high a charge, (+2/+1) may not lie in the gap at all, given the error of the correction for the cell's size. That near the conduction-band bottom, and at so high a charge, (−2/−4) may not lie in the gap at all, given the error of the correction for the cell's size. The search stops at a charge of +2, though the defect may have more electrons to lose. So a level may be missing where the Fermi level is low.", "The charge +1 is stable by only 0.05 eV, which is within this method's error, so it may not be stable at all.", "The search can miss holes that are trapped on separate anions, and the hybrid was given a further start for them only where its notes say so, on one choice of atoms. So a state with several holes may lie lower than any here, by some tenths of an eV or more, which would move or add levels on the valence band's side."], "on DD-RSH-CAM": ["Our DFT code then relaxed the perfect cell and nine of the defect's structures in DD-RSH-CAM, on the same lattice but without dispersion forces. The perfect cell's atoms moved by up to 0.03 Å, which gained 0.10 eV, and the defect's structures were given the same moves beforehand. The valence-band top and the gap of 1.81 eV are DD-RSH-CAM's by our DFT code for the crystal's own cell, whose atoms were relaxed likewise, but on a k-mesh and with its symmetry kept. That widened the gap by 0.01 eV. DD-RSH-CAM's share of exact exchange falls from 100% at short range to 9% at long range, which is the inverse of the crystal's electronic permittivity, and is half way between at 0.4 Å.", "At each structure's end our DFT code searched for a lower electronic state, with the net spin free. The atoms were held in that search, so it can miss a state that is lower only once they have moved. For the states that count it found none more than 0.03 eV lower.", "At a charge of −3 the defect was also relaxed from the structure and spin that it has in HSE06, which gave no clearly lower state that it holds tightly. At a charge of −4 the defect was also relaxed from the structure and spin that it has in HSE06, which gave no clearly lower state that it holds tightly.", "With r²SCAN+rVV10, VASP also relaxed the states that are stable or nearly so in a larger supercell, of 120 atoms whose images lie 16.0 Å apart, and corrected them likewise. That changed their energies by −0.11 eV at +2, −0.13 eV at +1, −0.06 eV at 0, −0.09 eV at −1, −0.02 eV at −2, +0.21 eV at −3 and +0.55 eV at −4. In that cell they and the perfect crystal were last relaxed with four k-points in place of one, which by itself changed their energies by up to 0.02 eV. DD-RSH-CAM wasn't run in that cell, and its energies at those charges are given the same changes. A still larger cell might move a level by up to as much again, either way. Any other charge takes the change of the nearest one that was repeated, or of that one's earlier structure where the larger cell chose another.", "It takes more than one electron at once (negative U), and there the charge −1 lies 0.22 eV higher. (−2/−4) lies 1.66 eV above the valence-band top and 0.15 eV below the conduction-band bottom. It takes more than one electron at once (negative U), and there the charge −3 lies 0.33 eV higher.", "Counting from the valence-band top, the study from r²SCAN+rVV10's energies, in HSE06's gap of 1.8 eV, has (+2/0) at 0.34 eV; (0/−1) at 0.44 eV; (−1/−2) at 0.60 eV; (−2/−4) at 1.64 eV.", "At a charge of −2, it has 4 S at 2.60 to 2.79 Å, where Sb had 3 S at 2.50 to 2.53 Å, and lies 0.6 Å off the site. At a charge of 0, it has 5 S at 2.64 to 2.98 Å, where Sb had 3 S at 2.50 to 2.53 Å (of which 1 S is now 3.44 Å away), and lies 0.9 Å off the site, and one S atom has moved 1.1 Å towards the defect's site, and two S have formed a bond of 2.07 Å. At a charge of −4, it has 4 S at 2.60 to 2.84 Å, where Sb had 3 S at 2.50 to 2.53 Å, and lies 0.5 Å off the site, and 2 Sb atoms have moved 0.9 to 1.1 Å off their sites. At a charge of +1, with one unpaired electron and 56% of the atoms' spin on two S, it has 4 S at 2.51 to 2.63 Å, where Sb had 3 S at 2.50 to 2.53 Å, and lies 0.7 Å off the site, and one S atom has moved 1.3 Å off its site, and two S have formed a bond of 2.02 Å. At a charge of +2, it has 4 S at 2.42 to 2.51 Å, where Sb had 3 S at 2.50 to 2.53 Å, and lies 0.9 Å off the site, and one S atom has moved 1.5 Å off its site, and two S have formed a bond of 2.00 Å.", "The defect's own relaxation in DD-RSH-CAM gained 0.04 eV at +2, 0.05 eV at +1, 0.07 eV at 0, 0.03 eV at −1, 0.04 eV at −2, 0.09 eV at −3 and 0.15 eV at −4.", "The following capture's numbers are only for information, and aren't settled, since one of its two states isn't counted as stable. At a charge of 0 the defect can capture an electron from the conduction-band bottom, which frees 1.04 eV. Of that relaxation, 0.11 eV is the correction for the cell's size, mostly for the ions' polarisation beyond it. The motion and its forces are only those within the cell. Any error in DD-RSH-CAM's gap passes into these energies. So this capture's relaxation may include a step from one well to another, which one pair of parabolas doesn't describe, and no phonon energy, Huang–Rhys factor, barrier or width is given. This capture is at the level (0/−1), 0.77 eV above the valence-band top and 1.04 eV below the conduction-band bottom. That isn't among the levels above, since the state at a charge of −1 misses being stable by 0.22 eV where it comes nearest. In that state, with one unpaired electron and 65% of the atoms' spin on four S and one Ag, it has 4 S at 2.51 to 2.65 Å, where Sb had 3 S at 2.50 to 2.53 Å, and lies 0.7 Å off the site.", "Where Ag has a partly filled d or f shell, its levels are less sure, since its starting structures and spins come from semilocal functionals, and a hybrid too can misplace such a shell. That near the valence-band top, and at so high a charge, (+2/+1) may not lie in the gap at all, given the error of the correction for the cell's size. That near the conduction-band bottom, and at so high a charge, (−2/−4) may not lie in the gap at all, given the error of the correction for the cell's size. The search stops at a charge of +2, though the defect may have more electrons to lose. So a level may be missing where the Fermi level is low.", "The charge +1 is stable by only 0.04 eV, which is within this method's error, so it may not be stable at all.", "The search can miss holes that are trapped on separate anions, and the hybrid was given a further start for them only where its notes say so, on one choice of atoms. So a state with several holes may lie lower than any here, by some tenths of an eV or more, which would move or add levels on the valence band's side."]}, "run_times": ["HSE06 single point, with a search for lower states, in our DFT code, 2 runs (60 atoms): 154 to 405 s each on 8 vCPUs (AMD EPYC, Intel Xeon).", "HSE06 relaxation, with a search for lower states, in our DFT code, 10 runs (60 atoms): 137 to 1,327 s each on 8 vCPUs (AMD EPYC, Intel Xeon).", "HSE06 band edges of the host in our DFT code, 2 runs (20 atoms): 23 to 29 s each on 16 vCPUs (AMD EPYC).", "HSE06 relaxation of the host's own cell in our DFT code (20 atoms): 162 s on 8 vCPUs (Intel Xeon).", "DD-RSH-CAM single point, with a search for lower states, in our DFT code, 2 runs (60 atoms): 320 to 460 s each on 8 vCPUs (Intel Xeon).", "DD-RSH-CAM relaxation, with a search for lower states, in our DFT code, 11 runs (60 atoms): 221 to 1,451 s each on 8 vCPUs (AMD EPYC, Intel Xeon).", "DD-RSH-CAM band edges of the host in our DFT code, 2 runs (20 atoms): 34 to 42 s each on 16 vCPUs (AMD EPYC).", "DD-RSH-CAM relaxation of the host's own cell in our DFT code (20 atoms): 129 s on 8 vCPUs (AMD EPYC).", "HSE06 single point of a reference in our DFT code, 2 runs (1 to 2 atoms): 9 to 79 s each on 8 vCPUs (AMD EPYC, Intel Xeon).", "r²SCAN+rVV10 single point, with a search for lower states, in our DFT code, 6 runs (60 atoms): 84 to 467 s each on 8 vCPUs (Intel Xeon).", "r²SCAN+rVV10 single point of a reference in our DFT code, 2 runs (1 to 2 atoms): 4 to 8 s each on 8 vCPUs (AMD EPYC, Intel Xeon).", "G₀W₀ of the host in our DFT code (20 atoms): 52 s on 16 vCPUs (AMD EPYC).", "G₀W₀ of a doped supercell in our DFT code, 3 runs (60 atoms): 117 to 312 s each on 16 vCPUs (Intel Xeon)."]}